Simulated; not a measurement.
{"formula": "Bi2Ga4O9", "space_group": "Pbam", "property": "a first look at the mean thermal expansion and, from orthorhombic up, each axis's", "method": {"name": "quasi-harmonic phonons in a learned potential, starting from the crystal as relaxed in r²SCAN", "program": "the learned potential PET-MAD", "settings": {"potential": "PET-MAD"}, "run_in": "PET-MAD", "by_quantity": ["bulk modulus: PET-MAD, Reuss's bound at 300 K, on a structure that the potential relaxed and DFT didn't", "Grüneisen parameter: PET-MAD, quasi-harmonic to first order, on a structure that the potential relaxed and DFT didn't, at 300 K", "heat capacity: PET-MAD, quasi-harmonic to first order, at constant pressure, on a structure that the potential relaxed and DFT didn't, at 300 K", "linear thermal expansion: PET-MAD, quasi-harmonic to first order, on a structure that the potential relaxed and DFT didn't, at 300 K; a mean over directions", "mean linear thermal expansion: PET-MAD, quasi-harmonic to first order, on a structure that the potential relaxed and DFT didn't; a mean over directions"], "in_general": "The potential, not DFT, relaxes the crystal, whose phonons are calculated with it pulled and pushed. Grüneisen's relation gives the expansion, at the volume of 0 K. A potential's phonons can change erratically with strain. Which axis expands most is often wrong. The potential gives the forces and stresses. Our own scripts relax the crystal and take its compliance and force constants by finite differences, phonopy interpolates those, and the scripts sum over the modes.", "caveats": ["This first-order formula was chosen here over the full quasi-harmonic one because it matched measured expansions better, and this crystal may have been among those compared."]}, "caution": "Some of these results are doubtful; see the notes after them.", "structure": {"cell": {"a": 7.965, "b": 8.311, "c": 5.906}, "sites": [["Bi", "4g", 0.1748, 0.3297, 0], ["Ga", "4e", 0, 0, 0.2582], ["Ga", "4h", 0.1493, 0.6632, 0.5], ["O", "2d", 0, 0.5, 0.5], ["O", "4g", 0.1473, 0.0685, 0], ["O", "4h", 0.1321, 0.0926, 0.5], ["O", "8i", 0.1301, 0.7929, 0.2433]], "relaxed_in": "r²SCAN", "starting_structure": "a measured one from the Crystallography Open Database"}, "values": {"mean_linear_thermal_expansion_at_300_K_by_a_learned_potential_in_10⁻⁶/K": 4.4, "mean_linear_thermal_expansion_from_300_to_1000_K_by_a_learned_potential_in_10⁻⁶/K": 5.8, "mean_Grüneisen_parameter_at_300_K_by_a_learned_potential": 0.5, "thermal_pressure_coefficient_at_300_K_by_a_learned_potential_in_MPa/K": 1.23, "Reuss_bulk_modulus_at_300_K_by_a_learned_potential_in_GPa": "91.6 (and 95.6 at 0 K without vibrations)", "heat_capacity_at_constant_pressure_at_300_K_by_a_learned_potential_in_J/(K·mol_of_atoms)": 19.5, "thermal_expansion_along_a_at_300_K_by_a_learned_potential_in_10⁻⁶/K": 6.3, "thermal_expansion_along_b_at_300_K_by_a_learned_potential_in_10⁻⁶/K": 7.5, "thermal_expansion_along_c_at_300_K_by_a_learned_potential_in_10⁻⁶/K": -0.6}, "notes_on_the_results": {"notes": ["Thermal expansion, quasi-harmonic to first order, in the learned potential PET-MAD, which learned r²SCAN. The potential itself relaxed the crystal, to 13.03 Å³ per atom, and every value here is for that structure, which DFT didn't relax. The phonons are on a dense mesh, with the crystal pulled and pushed a little. The axes are those of its cell in Pbam, with a = 7.96, b = 8.31 and c = 5.91 Å. The values along them are very unsure: the length of our pulls alone can part two equivalent directions by 10 × 10⁻⁶/K, as it did when hcp Zr was treated as orthorhombic. It leaves out electrons, spins, defects, melting and other changes of phase, and any anharmonicity beyond the modes' shift with strain.", "At 300 K the mean linear coefficient is 4.4 × 10⁻⁶/K: 6.3 along a, 7.5 along b and −0.6 along c. The mean coefficient is 0.9 at 100 K, 3.0 at 200 K, 5.2 at 400 K, 5.7 at 500 K, 6.1 at 700 K, 6.4 at 1000 K and 6.5 at 1300 K, and averages 5.8 from 300 to 1000 K. The modes and the stiffness are kept as at 0 K, so a real crystal's coefficient usually rises further when hot.", "At 300 K the coefficient is the mean Grüneisen parameter, 0.50, times the heat capacity, 2.46 J/(K cm³), over three times the bulk modulus, 92.6 GPa by Reuss's bound, all at the volume that zero-point motion gives at 0 K. The first two multiply to the thermal pressure coefficient, by which the pressure rises at fixed volume: 1.23 MPa/K.", "The lowest third of the modes, at 124 cm⁻¹ on average and with 36% of their kinetic energy on Bi, have a Grüneisen parameter of 0.06, and add 0.2 × 10⁻⁶/K to the mean coefficient. For the middle third (304 cm⁻¹, 59% on O) those are 0.68 and 2.2, and for the highest (597 cm⁻¹, 94% on O) 1.01 and 2.0.", "If the cell were held, the thermal pressure would grow by 1.28 along a, 1.50 along b and 0.71 along c, in MPa/K. The compliances that turn that into strain, at the volume of 0 K, are S₁₁ = 9.89, S₂₂ = 8.98, S₃₃ = 5.53, S₁₂ = −3.58, S₁₃ = −1.33 and S₂₃ = −1.89 per TPa.", "Zero-point motion changes the static crystal's volume by +0.66%, and warming to 300 K by a further +0.18%. That takes the bulk modulus from the static crystal's 95.6 GPa to 91.6. The heat capacity at 300 K is 19.4 J/(K·mol of atoms) at constant volume, and 19.5 at constant pressure."], "on_the_method": {"caveats": ["The phonons are on a dense mesh, with the crystal pulled and pushed a little. The axes are those of its cell in Pbam, with a = 7.96, b = 8.31 and c = 5.91 Å. The values along them are very unsure: the length of our pulls alone can part two equivalent directions by 10 × 10⁻⁶/K, as it did when hcp Zr was treated as orthorhombic. It leaves out electrons, spins, defects, melting and other changes of phase, and any anharmonicity beyond the modes' shift with strain."]}}, "run_times": {"this_calculation": ["The learned potential PET-MAD, relaxation (30 atoms): 13 s on 4 vCPUs (AMD EPYC).", "The learned potential PET-MAD, relaxation, and quasi-harmonic phonons in supercells (30-atom unit cell): 16 min on 4 vCPUs (AMD EPYC).", "Together these used 65 vCPU-minutes."]}}